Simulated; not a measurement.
{"formula": "COSCl2", "space_group": "P2_1/c", "property": "relaxed structure and formation energy", "method": {"name": "r²SCAN+rVV10", "program": "dft", "known_error": "On crystals of molecules or chains in our tests, it missed measured formation enthalpies by 0.07 eV per atom and volumes by 3% on average. Its competing phases and elements may have used any of our builds. Put on one zero, their energies agreed within 0.13 meV per atom in nine of ten, but about one magnetic run in fifty ended in another state."}, "notes": ["A learned potential took the relaxation's first steps, and DFT finished it. No distortion of lower symmetry was looked for, except any that an order of spins or orbitals brings, so the crystal may be unstable against one.", "The hull is built from a list of measured and predicted phases of these elements, in the same method. Most of those were relaxed by a learned potential and then loosely by DFT, which in a few left the potential's cell as it was.", "The cohesive energy is relative to free atoms, and not to free molecules.", "A label such as Cl1 counts that element's sites, in the structure's order.", "The formation energy is relative to graphite, O₂ molecules, orthorhombic S₈ and Cl₂ molecules.", "Our list of phases has no other structure of this formula, so none was compared.", "In a crystal of molecules, the gap in r²SCAN+rVV10 was typically 35 to 45% narrower than by G₀W₀ in our tests."], "values": {"formation_energy_eV_per_atom": -0.505, "energy_above_hull_meV_per_atom": 98, "cohesive_energy_eV_per_atom": 3.76, "band_gap_eV": 3.27, "gap_is_direct": false, "least_direct_gap_eV": 3.35, "density_g_per_cm3": 2.09, "volume_Å3_per_atom": 20.81, "magnetic_order": "none", "dimensions_of_bonding": 0, "is_polar": false, "nearest_neighbours_Å": {"C–O": 1.18, "C–S": 1.74, "C–Cl": 1.79, "S–Cl": 2.01}, "neighbours": {"C": "1 O at 1.18 Å, 1 S at 1.74 Å and 1 Cl at 1.79 Å", "O": "1 C at 1.18 Å", "S": "1 C at 1.74 Å and 1 Cl at 2.01 Å (C–S–Cl 102°)", "Cl1": "1 C at 1.79 Å", "Cl2": "1 S at 2.01 Å"}, "lowest_mixture_of_other_formulas": [{"formula": "S2Cl2", "space_group": "Fdd2", "share_of_atoms": 0.4, "formation_energy_eV_per_atom": -0.269, "structure_is_from": "the Materials Project"}, {"formula": "CO2", "space_group": "Pa-3", "share_of_atoms": 0.3, "formation_energy_eV_per_atom": -1.384, "structure_is_from": "the Materials Project"}, {"formula": "C2Cl6", "space_group": "Pnma", "share_of_atoms": 0.267, "formation_energy_eV_per_atom": -0.301, "structure_is_from": "the Materials Project"}, {"formula": "C", "share_of_atoms": 0.033}], "energy_above_that_mixture_meV_per_atom": 98}, "measured": ["Measured at 130 K: a = 6.034 Å, b = 10.311 Å, c = 7.226 Å and β = 99.72° (Romano et al., New Journal of Chemistry, 2003; COD 7050458). The relaxed volume is 6.1% smaller. In the measured cell, the relaxed fractional coordinates put the farthest atom 0.38 Å from its measured place.", "Measured: volume 22.16 Å³/atom (130 K, diffraction)."], "structure": {"cell": {"a": 5.801, "b": 10.454, "c": 6.914, "beta": 97.01}, "sites": [["C", "4e", 0.0326, 0.1624, 0.2446], ["O", "4e", 0.0662, 0.2259, 0.7418], ["S", "4e", 0.2037, 0.57, 0.3505], ["Cl", "4e", 0.2379, 0.0489, 0.358], ["Cl", "4e", 0.4179, 0.7036, 0.4831]], "relaxed_in": "r²SCAN+rVV10", "before_relaxation": {"source": "a measured one from the Crystallography Open Database", "space_group": "P2_1/c", "cell": {"a": 6.034, "b": 10.311, "c": 7.226, "beta": 99.72}, "sites": [["C", "4e", 0.0451, 0.1528, 0.2276], ["O", "4e", 0.0849, 0.2393, 0.6976], ["S", "4e", 0.1993, 0.5624, 0.3366], ["Cl", "4e", 0.2454, 0.0442, 0.3514], ["Cl", "4e", 0.4014, 0.6943, 0.4833]]}}, "notes_on_the_results": {"notes": ["Its volume ends 6% smaller than in the measured structure from which it began. The calculation leaves out thermal and zero-point expansion.", "The strongest bonds, judged by their lengths, form separate COSCl₂ groups, and the shortest contact between those is O–S at 3.26 Å.", "No moments survive from a start with parallel spins.", "The band gap is indirect, from a point near k = (0.1, 0.06, −0.48) to the zone-boundary point k = (0.5, 0, 0). The least direct gap lies at the zone-boundary point k = (0.5, 0, 0). Here k is in the reciprocal axes of the conventional cell."]}, "run_times": {"relaxation_and_ground_state": ["r²SCAN+rVV10 single point (20 atoms, 24 k-points, spin-polarised): 7 s on 16 vCPUs (AMD EPYC).", "r²SCAN+rVV10 relaxation, 3 runs (20 atoms): from 7 s (24 k-points, 2 steps) to 20 s (24 k-points, 14 steps) on 16 vCPUs, summing to 38 s.", "r²SCAN+rVV10 single point with band energies, 2 runs (20 atoms, 24 k-points): 8 s (bands at 37 k-points) and 9 s (bands at 81 k-points) on 16 vCPUs (Intel Xeon).", "Together these used 17 vCPU-minutes."]}}